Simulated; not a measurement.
{"formula": "Zr5Co2Bi", "space_group": "I4/mcm", "property": "Bader charges", "method": {"name": "r²SCAN, with Bader's analysis of the density", "program": "our DFT code", "known_error": "In our tests on over 100 crystals, our DFT code's and VASP's mean charges of an element differed by 0.01 e in the median, and by about 0.3 e at most, in perchlorates, where our DFT code's match a calculation with all the electrons."}, "notes": ["A Bader charge is not an oxidation state: in a salt it's usually smaller, and in an alloy it also counts how the atoms share the space.", "Our own script averages the atoms' charges, and gives any maximum of the density on a bond between two like atoms of a non-metal or metalloid to those atoms.", "Electrons between the atoms, as in an electride, count as an atom's unless the density has a maximum there.", "The values leave out spin–orbit coupling.", "The remaining notes are on the crystal's structure and ground state.", "r²SCAN puts the magnetic metals Cr, Fe and Co too low in energy beside many of their compounds, so one that has been made can seem unstable, most of all where that element is among its competing phases."], "caution": "The crystal's structure or ground state is in some doubt; see the notes after the results.", "structure": {"cell": {"a": 7.119, "c": 12.995}, "sites": [["Zr", "4c", 0, 0, 0], ["Zr", "16l", 0.1575, 0.6575, 0.1265], ["Co", "8h", 0.3666, 0.8666, 0], ["Bi", "4a", 0, 0, 0.25]], "relaxed_in": "r²SCAN", "starting_structure": "a calculated one from the Alexandria database"}, "values": {"mean_charges_e": {"Zr": 1.17, "Co": -2.07, "Bi": -1.73}, "mean_basin_volumes_Å3": {"Zr": 17.4, "Co": 21.1, "Bi": 35.1}}, "ground_state": {"method": "r²SCAN", "program": "our DFT code", "energy_above_hull_meV_per_atom": 89, "magnetic_order": "antiferromagnetic", "kind_of_order_is_decided_in_this_method": false}, "notes_on_the_results": {"notes": ["The remaining notes are on the crystal's structure and ground state.", "The magnetic order is undecided, since the lowest states are too close to rank with confidence. DFT often gives a metal weak moments that the real one lacks, so this one's may not be real."]}, "run_times": {"this_property": ["Our DFT code, r²SCAN single point with Bader charges (32 atoms, 144 k-points, spin-polarised): 1.9 min on 16 vCPUs (AMD EPYC)."]}}